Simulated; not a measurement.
{"formula": "SrGa2Si2O8", "space_group": "P2_1/c", "property": "spin–orbit splittings at the band edges", "method": {"name": "r²SCAN with spin–orbit coupling", "program": "dft", "known_error": "In our tests on 11 semiconductors with no atom heavier than tellurium, r²SCAN's split-off energies were typically 5% under the measured ones (in Carrier and Wei, arXiv:cond-mat/0403409), while its gaps are usually too narrow, and its spin splittings have had only one test against measurement (Sakano et al., arXiv:1205.3005)."}, "notes": ["The bands, and so the gap, were made self-consistent with spin–orbit coupling, with no atom moved.", "The crystal has an inversion, which with time reversal keeps every level twofold, so no band's spins are split.", "The remaining notes are on the crystal's structure and ground state.", "The gap in r²SCAN is typically 20 to 30% too narrow, by our tests."], "caution": "The crystal's structure or ground state is in some doubt; see the notes after the results.", "values": {"r²SCAN_gap_without_the_coupling_eV": 4.77, "r²SCAN_gap_with_the_coupling_eV": 4.77, "valence_top_at": "Γ", "conduction_bottom_at": "Γ", "valence_spin_splitting_meV": 0, "valence_spin_splitting_coefficient_α_eV_Å": 0, "conduction_spin_splitting_meV": 0, "conduction_spin_splitting_coefficient_α_eV_Å": 0}, "structure": {"cell": {"a": 8.406, "b": 9.512, "c": 9.01, "beta": 90.72}, "sites": [["Sr", "4e", 0.2484, 0.0865, 0.1113], ["Ga", "4e", 0.0731, 0.6902, 0.0534], ["Ga", "4e", 0.4305, 0.0747, 0.7282], ["Si", "4e", 0.0595, 0.0817, 0.7435], ["Si", "4e", 0.4463, 0.7008, 0.062], ["O", "4e", 0.0115, 0.0689, 0.3098], ["O", "4e", 0.0593, 0.6285, 0.6232], ["O", "4e", 0.0635, 0.1932, 0.6074], ["O", "4e", 0.2365, 0.0741, 0.8197], ["O", "4e", 0.2747, 0.6441, 0.0067], ["O", "4e", 0.4261, 0.1965, 0.5727], ["O", "4e", 0.4382, 0.6363, 0.6193], ["O", "4e", 0.4842, 0.0985, 0.3058]], "relaxed_in": "r²SCAN", "starting_structure": "a calculated one from the Materials Project"}, "ground_state": {"method": "r²SCAN", "program": "dft", "energy_above_hull_meV_per_atom": 0, "magnetic_order": "none"}, "notes_on_the_results": {"notes": ["Without the coupling, neither edge is a threefold level that lies clear of the other bands, so no split-off energy is given.", "The remaining notes are on the crystal's structure and ground state.", "Learned potentials relaxed some other structures of this formula and put them higher, and DFT didn't calculate them, so one may still be lower."]}, "run_times": {"this_property": ["r²SCAN+SOC single point with band energies (52 atoms, 16 k-points, with a search for the band edges over many further k-points): 72 s on 16 vCPUs (AMD EPYC)."]}}